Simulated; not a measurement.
{"property": "energy of a planar fault", "host": "ZnSe", "host_structure": "zinc-blende", "fault": "coherent twin boundary on (1 1 1)", "condition": "2×10²⁰ free holes per cm³", "series": ["The coherent twin boundary on (1 1 1) in zinc-blende ZnSe, by free carriers"], "definition": "The energy is the excess over the perfect crystal, for each unit of the fault's area. The twin is a rotated one, which keeps the crystal's polarity. The carriers have a uniform background of opposite charge in place of dopants, in the neutral crystal's lattice. The smearing weakens their binding, and a deep level can draw only on the carriers of this short cell.", "method": "r²SCAN, with plane waves and PAW, in a periodic cell of 44 atoms with no vacuum, and two boundaries in its 72 Å. The stacking defines the structure, so none was searched for. The atoms and the cell relaxed along the normal, keeping the threefold symmetry. The plane waves faded out smoothly about a cutoff of 450 eV, with Gaussian smearing of 0.1 eV, and energies are taken to zero width. It was relaxed on 13×13×1 k-points, and its energy is on 25×25×2. The DFT code's search for lower electronic states ran on each final structure, and included magnetic ones. HSE06, PBEsol and LDA repeated it as single points on r²SCAN's structures, at 300, 300 and 300 eV. The structures were scaled by 0.994 for PBEsol and 0.983 for LDA, which brings the pure host to that functional's own volume. HSE06 took the coarser mesh, and its energies add r²SCAN's change from that to the finer one. There is no spin–orbit coupling, and no vibration or temperature. Neighbours are listed out to 2.99 Å, or to 1.22 times the nearest one's distance if that is more.", "known_errors": "Against measured intrinsic, I2 and single Shockley faults in 20 semiconductors, the median error was 10% (6 mJ/m²) in r²SCAN, 11% in HSE06, 18% in PBEsol and 29% in LDA. r²SCAN missed by a factor of 1.7 to 4.6 in ZnO, where it was low, and in GaN, InN, BeO, ZnS and ZnSe, where it was high. Other stackings' energies weren't checked. Cells half as long again moved 14 faults' energies by 1.2 mJ/m² (0.5%) on average, and at most by 9 (2.5%). The effect of strain or of carriers hasn't been checked against measurements.", "fault_energy_mJ_per_m2": {"r2SCAN": 9.3, "HSE06": 6.1, "PBEsol": 9.6, "LDA": 11.1}, "agreement": "The methods agree on the sign. They span 5, or 55% of their mean size.", "at_the_fault_r2SCAN": {"energy_for_each_cell_of_the_plane_meV": 8.1, "area_of_that_cell_ang2": 13.9, "on_the_coarser_mesh_mJ_per_m2": 9.3, "expansion_along_the_normal_ang": 0.014, "layers_by_cubic_or_hexagonal_stacking": "ccccchcccccccccchccccc", "nearest_inequivalent_atoms": [{"element": "Se", "height_ang": -5.32, "stacking": "cubic", "neighbours_ang": "4 Zn at 2.454", "bader_charge_e": -0.83}, {"element": "Zn", "height_ang": -4.51, "stacking": "cubic", "neighbours_ang": "4 Se at 2.454", "bader_charge_e": 0.84}, {"element": "Se", "height_ang": -2.05, "stacking": "cubic", "neighbours_ang": "4 Zn at 2.455", "bader_charge_e": -0.83}, {"element": "Zn", "height_ang": -1.23, "stacking": "hexagonal", "neighbours_ang": "4 Se at 2.457", "bader_charge_e": 0.84}, {"element": "Se", "height_ang": 1.23, "stacking": "hexagonal", "neighbours_ang": "4 Zn at 2.456", "bader_charge_e": -0.83}, {"element": "Zn", "height_ang": 2.05, "stacking": "cubic", "neighbours_ang": "4 Se at 2.454", "bader_charge_e": 0.84}, {"element": "Se", "height_ang": 4.5, "stacking": "cubic", "neighbours_ang": "4 Zn at 2.454", "bader_charge_e": -0.83}, {"element": "Zn", "height_ang": 5.32, "stacking": "cubic", "neighbours_ang": "4 Se at 2.454", "bader_charge_e": 0.84}]}, "perfect_crystal_r2SCAN": {"space_group": "F-43m (216)", "unstrained_cell_to_which_the_indices_refer": {"a_ang": 5.667, "b_ang": 5.667, "c_ang": 5.667, "alpha": 90.0, "beta": 90.0, "gamma": 90.0}, "bulk_modulus_at_fixed_shape_and_sites_GPa": 65, "unstrained_gap_eV": 1.88, "atoms": [{"element": "Se", "neighbours_ang": "4 Zn at 2.454", "bader_charge_e": -0.83}, {"element": "Zn", "neighbours_ang": "4 Se at 2.454", "bader_charge_e": 0.84}]}, "structure_r2SCAN": {"space_group": "P6_3mc (186)", "cell_ang": [[4.007, 0.0, 0.0], [2.003, 3.47, 0.0], [0.0, 0.0, 72.004]], "atoms_ang": ["Zn 0.000 0.000 -0.014", "Se 0.000 0.000 2.440", "Zn 4.007 2.313 3.258", "Se 4.007 2.313 5.711", "Zn 2.003 1.157 6.529", "Se 2.003 1.157 8.983", "Zn 0.000 0.000 9.801", "Se 0.000 0.000 12.255", "Zn 4.007 2.313 13.073", "Se 4.007 2.313 15.526", "Zn 2.003 1.157 16.350", "Se 2.003 1.157 18.809", "Zn 4.007 2.313 19.630", "Se 4.007 2.313 22.082", "Zn 0.000 0.000 22.901", "Se 0.000 0.000 25.354", "Zn 2.003 1.157 26.172", "Se 2.003 1.157 28.626", "Zn 4.007 2.313 29.444", "Se 4.007 2.313 31.898", "Zn 0.000 0.000 32.716", "Se 0.000 0.000 35.170", "Zn 2.003 1.157 35.988", "Se 2.003 1.157 38.441", "Zn 4.007 2.313 39.260", "Se 4.007 2.313 41.713", "Zn 0.000 0.000 42.531", "Se 0.000 0.000 44.985", "Zn 2.003 1.157 45.803", "Se 2.003 1.157 48.257", "Zn 4.007 2.313 49.075", "Se 4.007 2.313 51.528", "Zn 0.000 0.000 52.352", "Se 0.000 0.000 54.811", "Zn 4.007 2.313 55.632", "Se 4.007 2.313 58.084", "Zn 2.003 1.157 58.903", "Se 2.003 1.157 61.356", "Zn 0.000 0.000 62.174", "Se 0.000 0.000 64.628", "Zn 4.007 2.313 65.446", "Se 4.007 2.313 67.900", "Zn 2.003 1.157 68.718", "Se 2.003 1.157 71.172"]}, "notes_on_the_results": {"doubts": ["In HSE06 the DFT code warned of excitonic_instability. That is a numerical caution on a cell with little or no gap, and not a finding."]}, "run_times": ["r²SCAN relaxation of the perfect crystal, in the DFT code (2 atoms): 9 s on 8 vCPUs (AMD EPYC).", "r²SCAN relaxation of a fault, with single points of it and of the perfect crystal, in the DFT code, in which at least one calculation stopped for want of memory (44 atoms): 3,083 s on 16 vCPUs (Intel Xeon).", "HSE06 single points on r²SCAN's structures, in the DFT code (44 atoms): 1,591 s on 32 vCPUs (Intel Xeon).", "PBEsol search for the perfect crystal's volume, in the DFT code (2 atoms): 4 s on 8 vCPUs (AMD EPYC).", "PBEsol single points on r²SCAN's structures, in the DFT code (44 atoms): 684 s on 16 vCPUs (Intel Xeon).", "LDA search for the perfect crystal's volume, in the DFT code (2 atoms): 4 s on 8 vCPUs (AMD EPYC).", "LDA single points on r²SCAN's structures, in the DFT code (44 atoms): 401 s on 16 vCPUs (AMD EPYC)."]}